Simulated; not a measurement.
{"fragment": "Al", "formula": "Al", "covered_by": "Al*, 12 in the cell, or 11.9 a nm²", "face": "Rh(111)", "about": "Part of a network of reactions for the thermal atomic layer deposition of Rh on itself. The slab was cut from the crystal at rev-vdW-DF2's lattice (a = 3.811 Å), and is 6.6 Å thick, with its lowest 50% of atoms held. In rev-vdW-DF2's tests of this slab with Cl, CO and an adatom, a finer k-mesh than the energies' moved an energy of adsorption by up to 0.01 eV (0.6%), a wider cell (where the site was the same) by 0.04 eV (2.1%), and more held layers by 0.06 eV (3.0%), where the percentages are of those energies' mean size. The clean slab has no moment in rev-vdW-DF2, but r²SCAN+rVV10 has a magnetic state that is 3 meV an atom lower, which isn't used.", "method": "Plane-wave PAW DFT in our DFT code. rev-vdW-DF2 made the structures and vibrations, from starts that learned potentials proposed, and r²SCAN+rVV10, optB88-vdW and RPBE are single points on those structures. optB88-vdW is close kin to rev-vdW-DF2, so their agreement shows little. RPBE has no dispersion, so it binds large fragments too weakly, to the slab and to each other. A star marks what is adsorbed. Energies are electronic, with no zero-point energy unless they say so. PET-MAD ran with D3 dispersion. The slab is Rh64, with its lowest 32 atoms held, in a cell of 1.01 nm² by 22.5 Å, with a dipole correction. Its k-mesh is 2×2 shifted for structures and 3×3 shifted for energies, which are extrapolated from a Gaussian smearing of 0.2 eV. Each energy had a search for lower electronic states. rev-vdW-DF2's also tested for a magnet, and the other methods have spin only where it found one. In a bond or a structure the slab's atoms are marked (s) and the layer's (l), and z is from the slab's highest atom under the layer alone. Atoms count as bonded within 1.22 times the sum of their covalent radii plus 0.1 Å, and hollows of different stacking aren't told apart. Wavenumbers are with the slab held still, so by the reduced mass the stretch of a bond to one of its atoms is too low, by up to about half where that atom is much the lighter. The layer is held still too, so the stretch of a heavy atom's bond to one of its light atoms can be several times too low. The layer serves as the surface. Its atoms stay near their places in the lowest arrangement found in which all touch the slab, and none of the slab's moves by over about 1.8 Å. Each energy is taken against that layer alone. Whatever the equation names is added to the whole layer. Whether such a layer would form, or last at a process's temperature, isn't tested here.", "the_layer_alone_in_rev-vdW-DF2": {"copies_by_their_bonds": {"Al to 3 Rh": 12}, "contacts_of_bonding_length_between_copies": {"Al–Al": 27}}, "known_errors": ["Against 9 binding energies of H, O and small molecules on Ru, Rh and Ir, derived from measurements, the mean absolute error was 0.33 eV (29% of the mean size) in rev-vdW-DF2, 0.49 (43%) in r²SCAN+rVV10, 0.33 (29%) in optB88-vdW and 0.29 (25%) in RPBE. In rev-vdW-DF2, all of them were too strong. RPBE's error is mostly that of NH₃ and two alkanes, which it binds too weakly or not at all. In rev-vdW-DF2, 7 differences between them of over 0.2 eV (0.61 on average) were 25% off, and 100% had the right sign. So rev-vdW-DF2 missed our pass mark (0.2 eV and 25%, with differences under 50% off and 85% right in sign). Trends between faces are barely tested. No measured case had a halogen, a precursor or a large ligand, or was on Mo or a compound.", "That check is of clean faces. Among spectators only two values were checked, water's binding among O on Ru and CO's barrier to burning among O on Rh (with 0.44 of a layer, against the measured 0.5), and the mean absolute error was 0.18 eV (20% of the mean size) in rev-vdW-DF2, 0.33 (37%) in r²SCAN+rVV10, 0.18 (21%) in optB88-vdW and 0.27 (30%) in RPBE. These are too few for a pass.", "A lower arrangement may exist. A fragment that is no step's reactant has seldom had such a start.", "Of 161 random states and tops on covered faces, a search twice as long from another seed found one lower by over 0.1 eV for 29 (18%), by 1.12 eV at most, and only a higher one for 25. It found one for 1 of the 2 that had none.", "In 14 random cases with no spin in the narrower cells, VASP's r²SCAN+rVV10 gave the saddles' heights over their two ends within 0.008 eV of this program's on average (1.0% of their mean size), and 0.04 eV at worst."], "search": "The learned potential PET-MAD relaxed 32 starts. Another learned potential relaxed the lowest again, with more starts. DFT relaxed 2 of the proposed structures.", "reaction": "Al(solid) → Al*", "its_energy_eV": {"covered": {"rev-vdW-DF2": -0.62, "r²SCAN+rVV10": -0.87, "optB88-vdW": -0.56, "RPBE": -0.5, "range": "0.37 eV, 58% of their mean size (0.31 eV without RPBE)", "signs": "agree"}, "clean": {"rev-vdW-DF2": -1.11, "r²SCAN+rVV10": -1.08, "optB88-vdW": -1.18, "RPBE": -0.75}}, "rise_from_the_clean_face_eV": {"rev-vdW-DF2": 0.49, "r²SCAN+rVV10": 0.2, "optB88-vdW": 0.62, "RPBE": 0.25, "range": "0.42 eV, 108% of their mean size (0.42 eV without RPBE)", "signs": "agree"}, "in_rev-vdW-DF2": {"bonded": "Al to 5 Al and 3 Rh", "bonded_on_the_clean_face": "Al to 3 Rh", "bonds_to_the_slab_Å": {"Al1–Rh(s)": [2.48, 2.56, 2.58], "Al1–Al(l)": [2.7, 2.73, 2.81, 2.88, 3.01]}, "bader_charge_e": 0.93, "work_function_eV": {"the_layer_alone": 4.6, "with_it": 4.58}, "wavenumbers_cm-1": "207 243 244", "structure_Å": "Al1 0.00 0.00 1.92; Rh(s) -1.37 -0.95 -0.05; Rh(s) -0.02 1.38 -0.15; Rh(s) 1.32 -0.97 -0.05; Al(l) -2.73 0.00 1.91; Al(l) -1.37 -2.53 1.93; Al(l) 0.16 2.81 1.90; Al(l) 2.70 -0.19 1.91; Al(l) 1.50 -2.61 1.92"}, "doubts": ["Some of these results are doubtful; see the notes after them."], "notes_on_the_results": {"doubts": ["Al* moves distant atoms of the slab or the layer by up to 1.24 Å, so its energy may include a change of the face itself."]}, "run_times": ["a search for a fragment's layers with the learned potential PET-MAD (84 atoms): 578 s on 16 vCPUs (AMD EPYC).", "anneals by molecular dynamics, and relaxations with a learned potential, and not DFT (76 atoms): 73 s on one shared H100.", "relaxations with a learned potential, and not DFT, 2 runs (76 to 77 atoms): 1 to 5 s each on one shared H100.", "rev-vdW-DF2 relaxation of a slab in our DFT code, 7 runs (76 to 77 atoms): 26 to 158 s each on 16 vCPUs (AMD EPYC, Intel Xeon).", "rev-vdW-DF2 single point on a slab in our DFT code, with a search for lower electronic states, 3 runs (76 to 77 atoms): 37 to 412 s each on 16 vCPUs (AMD EPYC, Intel Xeon).", "a search for a fragment's poses with the learned potential PET-MAD (77 atoms): 81 s on 16 vCPUs (AMD EPYC).", "r²SCAN+rVV10 single point on a slab in our DFT code, with a search for lower electronic states, 2 runs (76 to 77 atoms): 128 to 243 s each on 16 vCPUs (AMD EPYC, Intel Xeon).", "optB88-vdW single point on a slab in our DFT code, with a search for lower electronic states, 2 runs (76 to 77 atoms): 36 to 50 s each on 16 vCPUs (AMD EPYC).", "RPBE single point on a slab in our DFT code, with a search for lower electronic states, 2 runs (76 to 77 atoms): 58 to 130 s each on 16 vCPUs (Intel Xeon).", "rev-vdW-DF2 force constants of an adsorbate by finite differences in our DFT code (77 atoms): 72 s on 16 vCPUs (AMD EPYC)."]}